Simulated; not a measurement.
{"formula": "Ti2PdIn", "space_group": "P4/mmm", "property": "orbital make-up of the electronic states", "method": {"name": "r²SCAN, with Löwdin's projections of the states", "program": "our DFT code", "known_error": "In our tests on 61 crystals, our DFT code and VASP agreed within 0.05 eV on a centre and 1 point on a share nine times in ten, but another choice of orbitals often changes a share by 10 to 60% of itself, and typically moves a centre by 0.1 eV, or by 0.3 for an early metal's d and 0.7 for a metal's p."}, "notes": ["Our DFT code projects the states on free atoms' orbitals, made orthogonal by Löwdin's method, and our own script averages over energy, so counts and shares are approximate.", "A shell's centre is the mean energy of the middle 80% of its filled states, over all its element's atoms, and its marks are the means around their 10% and 90% points. Its count includes its share of the bonds, so a formally empty shell has one too.", "Energies are from the Fermi level, and states are counted down to −12 eV, or −17 for Ti 3d, In 5s and In 5p. A shell may have gaps between its marks, so its centre is a mean and needn't be a level. Weight in a distant band can pull a mark far out, and the centre too.", "Densities of states are of both spins, and are converged to about 5%, except beside narrow peaks and in dips. Those at the Fermi level are averaged over about 0.1 eV, so beside a steep edge they take in its tail.", "The rest of the states lies in shells that aren't named, such as most elements' outer s, or in no orbital, as between the atoms. Most metals' empty p shells aren't projected on, so their neighbours' counts and shares take in part of that weight.", "These states are calculated without spin–orbit coupling, which would split In 5p.", "The remaining notes are on the crystal's structure and ground state.", "r²SCAN can give a metal moments that are too large, or that the real one lacks, and can choose the wrong order."], "values": {"filled_shells": {"Ti 3d": {"electrons_per_atom": 2.9, "centre_eV": -1.64, "lower_mark_eV": -4.4, "upper_mark_eV": -0.3}, "Pd 4d": {"electrons_per_atom": 9.2, "centre_eV": -3.82, "lower_mark_eV": -4.9, "upper_mark_eV": -2.3}, "In 5s": {"electrons_per_atom": 1.1, "centre_eV": -6.37, "lower_mark_eV": -9.3, "upper_mark_eV": -2.6}, "In 5p": {"electrons_per_atom": 2.5, "centre_eV": -3.29, "lower_mark_eV": -7.4, "upper_mark_eV": -1.1}}, "states_at_the_fermi_level_per_eV_per_atom": 0.49, "mean_states_per_eV_per_atom_in_ranges_from_the_fermi_level": {"−1.5 to 0 eV": 0.75, "−0.3 to 0 eV": 0.71, "0 to 0.3 eV": 0.59, "0 to 1.5 eV": 1.05}, "shares_at_the_fermi_level_percent": {"Ti 3d": 75, "Pd 4d": 11, "In 5p": 6, "In 5s": 1, "the rest": 8}, "states_at_the_fermi_level_per_eV_per_atom_of_its_element": {"Ti 3d": 0.73, "Pd 4d": 0.21, "In 5s": 0.017, "In 5p": 0.11}}, "structure": {"cell": {"a": 2.911, "c": 8.191}, "sites": [["Ti", "2g", 0, 0, 0.2263], ["Pd", "1c", 0.5, 0.5, 0], ["In", "1d", 0.5, 0.5, 0.5]], "relaxed_in": "r²SCAN", "starting_structure": "a calculated one from the Alexandria database"}, "ground_state": {"method": "r²SCAN", "program": "our DFT code", "energy_above_hull_meV_per_atom": 25, "magnetic_order": "antiferromagnetic"}, "notes_on_the_results": {"notes": ["Within 1.5 eV of the Fermi level the density of states, per eV and atom and averaged over about 0.1 eV, is highest (1.60) at +1.10 eV. Within 1.5 eV of the Fermi level it is lowest (0.48) at +0.05 eV."]}, "run_times": {"this_property": ["Our DFT code, r²SCAN single point with density of states (4 atoms, 720 k-points, 3,872-point k-mesh for the density of states, spin-polarised): 2.3 min on 4 vCPUs (Intel Xeon)."]}}